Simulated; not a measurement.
{"formula": "Ca5PtAu4", "space_group": "P4/mmm", "property": "plasma frequency and Fermi velocity", "method": {"name": "r²SCAN", "program": "The DFT code and BoltzTraP2 26.3.1", "known_error": "In our tests on 28 metals, its plasma frequencies missed the measured ones by 13% in the median and were mostly too high, most of all in the magnets Fe and FeSn, at 1.7 and 2.6 times the measured."}, "notes": ["BoltzTraP2 interpolated the bands from 4023 irreducible k-points. The sums over the Fermi surface are at 300 K, without spin–orbit coupling. The plasma frequency is Drude's, unscreened. All electrons are taken to have one mean free path λ, which isn't calculated. Correlations that make electrons heavier are left out."], "structure": {"cell": {"a": 3.572, "c": 17.957}, "sites": [["Ca", "1a", 0, 0, 0], ["Ca", "2g", 0, 0, 0.2033], ["Ca", "2g", 0, 0, 0.4072], ["Pt", "1d", 0.5, 0.5, 0.5], ["Au", "2h", 0.5, 0.5, 0.1015], ["Au", "2h", 0.5, 0.5, 0.3047]], "relaxed_in": "r²SCAN", "starting_structure": "a calculated one from the Alexandria database"}, "values": {"plasma_frequency_eV": 5.99, "rms_fermi_velocity_1e5_m_per_s": 7.54, "resistivity_times_mean_free_path_1e-16_ohm_m2": 11.5, "lowest_plasma_frequency_eV": 5.97, "highest_plasma_frequency_eV": 6.03, "resistivity_times_mean_free_path_along_best_axis_1e-16_ohm_m2": 11.3, "resistivity_times_mean_free_path_along_worst_axis_1e-16_ohm_m2": 11.9}, "ground_state": {"method": "r²SCAN", "program": "dft", "energy_above_hull_meV_per_atom": 41, "magnetic_order": "none"}, "notes_on_the_results": {"notes": ["The plasma frequency is 5.97 eV in the ab plane and 6.03 along c, with a root mean square of 5.99. On their own k-mesh, these sums have 0.55 states per eV and atom at the Fermi level.", "The resistivity times λ is 11.3 × 10⁻¹⁶ Ω m² in the ab plane and 11.9 along c, with a harmonic mean of 11.5."]}, "run_times": {"this_property": ["r²SCAN single point with band energies (10 atoms, 256 k-points, bands at 45 k-points): 28 s on 4 vCPUs (AMD EPYC).", "r²SCAN single point with band energies, 14 runs (10 atoms, 256 k-points): from 11 s (bands at 255 k-points) to 36 s (bands at 1,005 k-points) on 16 vCPUs (AMD EPYC), summing to 5.1 min.", "BoltzTraP2, band interpolation and Boltzmann transport, 5 runs (10 atoms): from 18 s (8 bands, 45 irreducible k-points) to 49 s (10 bands, 1,512 irreducible k-points) on 4 vCPUs (AMD EPYC), summing to 2.3 min.", "BoltzTraP2, band interpolation and Boltzmann transport (10 atoms, 10 bands, 4,023 irreducible k-points): 3.9 min on 32 vCPUs (AMD EPYC).", "Together these used 3.6 vCPU-hours."]}}